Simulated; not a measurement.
{"material": "amorphous Ta₅₁Nb₄₀Bi₉ oxide", "family": "optical oxide films and glasses", "design": {"base": "Ta", "second": "Nb", "second_percent": 40, "third": "Bi", "third_percent": 9, "fourth": null, "fourth_percent": 0}, "nominal_atomic_percent": {"Bi": 2.64, "Nb": 11.73, "O": 70.67, "Ta": 14.96}, "method": "The learned potential PET-MAD-S 1.6 cooled 6 melts of about 102 atoms (starting temperature 4000 to 4500 K) at 89 to 98 K/ps, with its pressure corrected to DFT's, to 45% of their starting temperature, and then to 300 K in a few ps. r²SCAN+rVV10 then relaxed each glass's atoms and volume at 0 K. Springs kept the hot anions from pairing. So fast a quench leaves more disorder than a real glass has, and the composition may really crystallise or unmix. VASP then calculated the cells in r²SCAN+rVV10 at one k-point, without spin. A cell counts as relaxed if no force is over 0.15 eV/Å. A learned potential proposes how the ions follow a strain or a field, and directions in which it slides are pinned. That can leave one cell's modulus a fifth too high. The moduli are Voigt's averages, an upper bound. Neighbours are counted within 1.32 times the cation's usual distance to its three nearest anions, and their means are over the cations. The mean bond length averages each kind of bond's median. The formation energy is from the elements' crystals and molecules, whose runs had their own cutoff and k-meshes, with no correction. The electrons' responses are plain r²SCAN's. The spectrum is of independent electrons on a finer mesh, with the empty bands raised by HSE06's shift. Tauc's line is fitted where α is 30,000 to 200,000 per cm, and no gap is given where it ends well below the cells' lowest transitions. The index is at 633 nm, from ε∞ in a finite field, with that spectrum's dispersion.", "check_against_measurements": {"summary": "Against measurements on dense films and bulk glasses of oxides and oxynitrides, this method's mean error, and its root-mean-square error in a change, were: density 1% low and 5% (45 cases); Young's modulus 18% low and 21% (29 cases); index 1% high and 3% (34 cases); dielectric constant κ 3% low and 37% (76 cases); Tauc gap 13% low and 23% (31 cases, and 1 with no value). Over amorphous materials of all sorts, they were 1% high and 2% for 50 bond lengths, and 1% high and 13% for 53 coordination numbers. No formation energy or thermal conductivity was compared.", "properties": {"density": {"bar": "met", "least_change_taken_as_resolved": "12%"}, "Young's modulus": {"bar": "missed, with an error in a change of 21% (23% among films), against a bar of 11% and 64% for predicting no change", "least_change_taken_as_resolved": "26%"}, "refractive index": {"bar": "missed, with an error in a change of 4.1% among films, against a bar of 3.5% and 19% for predicting no change", "least_change_taken_as_resolved": "7%"}, "dielectric constant κ": {"bar": "missed, with an error in a change of 37% (45% among films), against a bar of 15% and 90% for predicting no change", "least_change_taken_as_resolved": "57%"}, "Tauc gap": {"bar": "missed, with an error in a change of 23%, against a bar of 9% and 39% for predicting no change", "least_change_taken_as_resolved": "26%"}, "mean bond length": {"bar": "missed, with an error in a change of 2.7% among films, against a bar of 2% and 22% for predicting no change", "least_change_taken_as_resolved": "4%"}, "mean coordination number": {"bar": "missed, with an error in a change of 13% (15% among films), against a bar of 10% and 69% for predicting no change", "least_change_taken_as_resolved": "17%"}}}, "density_g_per_cm3": {"mean": 5.919, "standard_error": 0.114, "cells": 6}, "youngs_modulus_gpa": {"mean": 63.481, "standard_error": 1.585, "cells": 6}, "refractive_index": {"mean": 2.099, "standard_error": 0.022, "cells": 4}, "static_dielectric_constant": {"mean": 19.915, "standard_error": 1.182, "cells": 4}, "tauc_gap_ev": {"mean": 4.277, "standard_error": 0.066, "cells": 4}, "mean_coordination": {"mean": 5.483, "standard_error": 0.055, "cells": 6}, "mean_bond_length_angstrom": {"mean": 1.981, "standard_error": 0.009, "cells": 6}, "formation_energy_ev_per_atom": {"mean": -2.825, "standard_error": 0.011, "cells": 6}, "reuss_lower_bound_on_youngs_modulus_gpa": 57.088, "neighbours": {"Bi": {"O": {"number": 5.562, "median_distance_angstrom": 2.299}}, "Nb": {"O": {"number": 5.5, "median_distance_angstrom": 1.95}}, "O": {"Bi": {"number": 0.205, "median_distance_angstrom": 2.299}, "Nb": {"number": 0.912, "median_distance_angstrom": 1.95}, "Ta": {"number": 1.157, "median_distance_angstrom": 1.949}}, "Ta": {"O": {"number": 5.457, "median_distance_angstrom": 1.949}}}, "spectrum": {"note": "Near and below the gap it includes the defect states that so fast a quench leaves.", "photon_energy_ev": [3.3, 3.8, 4.3, 4.8, 5.3, 5.8, 6.3, 6.8, 7.3], "epsilon_2": [0.0, 0.0, 0.067, 0.752, 2.591, 4.577, 5.334, 5.427, 5.255]}, "notes_on_the_results": {"remarks": ["HSE06's highest filled and lowest empty levels at Γ, which may be a defect's, lie 4.10, 3.91, 4.30, 4.41 eV apart in the cells. It puts the six levels on each side of the gap 1.01 eV further apart, on average, than r²SCAN does.", "Tauc's line is fitted to the cells' mean r²SCAN spectrum of independent electrons, raised by that much, where α is 30,000 to 200,000 cm⁻¹. α first reaches 10,000 cm⁻¹ at 4.40 eV and 100,000 cm⁻¹ at 4.90 eV.", "The cells' own indices are 2.046, 2.144, 2.084, 2.123, and those cells' mean density is 6.001 g/cm³."]}, "run_times": ["melt and quench on the learned potential PET-MAD-S 1.6 (with VASP's single points, to correct its pressure), 6 runs (102 to 103 atoms): 4,488 to 7,543 s each on 4 vCPUs (AMD EPYC, Intel Xeon).", "r²SCAN+rVV10 relaxation in VASP, 6 runs (102 to 103 atoms): 496 to 1,400 s each on 16 vCPUs (AMD EPYC, Intel Xeon).", "r²SCAN response to a field in VASP, 4 runs (102 to 103 atoms): 3,096 to 4,299 s each on 16 vCPUs (AMD EPYC).", "r²SCAN response to a field in VASP (again, by damped steps, as the Born charges had missed their sum rule) (102 atoms): 2,459 s on 16 vCPUs (Intel Xeon).", "r²SCAN+rVV10 force constants in VASP, 4 runs (102 to 103 atoms): 548 to 1,345 s each on 16 vCPUs (AMD EPYC, Intel Xeon).", "r²SCAN+rVV10 elastic constants in VASP, 6 runs (102 to 103 atoms): 1,504 to 2,594 s each on 16 vCPUs (AMD EPYC, Intel Xeon).", "HSE06 levels in VASP, 4 runs (102 to 103 atoms): 269 to 387 s each on 16 vCPUs (AMD EPYC, Intel Xeon).", "r²SCAN optical spectrum in VASP, 4 runs (102 to 103 atoms): 735 to 1,758 s each on 16 vCPUs (AMD EPYC, Intel Xeon)."]}